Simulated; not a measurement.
{"formula": "BN", "space_group": "F-43m", "property": "a dopant's or impurity's charge states, levels and formation energy", "of": {"defect": "La on B's site"}, "series": ["Guests on B's site in BN (F-43m)", "La on B's site in different crystals"], "results": {"r²SCAN": {"method": {"name": "r²SCAN supercell at one k-point, searched from several starting structures in PBEsol, corrected for its size, and set against HSE06's band edges, with the energies of the states that are stable or nearly so from a larger supercell of 280 atoms", "program": "VASP 6.6.1 for the supercells and the alignment of the band edges, and our DFT code for the host's permittivities, gap in HSE06 and competing phases, with our own scripts for the search, the relaxations and the size correction", "known_error": "As it's run here, against 16 measured levels of s and p elements on a site (12 in Si or Ge), this method was 0.09 eV off on average, or 7% of the gap (34% at worst), where guessing mid-gap is 31% off. That passed our mark. It gave no value for 2 more. The tests of the method as it's run here weren't blind: the calculation, and our rules for which values count, were refined after results on those cases had been seen, though nothing was fitted to them. Formation energies were checked only for 8 interstitial 3d metals in Si, and were 0.43 eV (16%) from measured ones on average, and mostly too low.", "formation_energies": "They are VASP's, all lowered by 0.04 eV, which is our DFT code's difference from it on single points at a charge of 0, each with its own elements. That is because VASP's PAW files here are lighter."}, "values": {"host_band_gap_in_HSE06_eV": 5.79, "stable_charges": [2, 1, 0], "transition_levels": [{"charges": "+2/+1", "above_valence_band_eV": 0.58, "below_conduction_band_eV": 5.21}, {"charges": "+1/0", "above_valence_band_eV": 1.23, "below_conduction_band_eV": 4.56}], "formation_energy_with_fermi_level_at_valence_band_top_eV": {"+2": 13.27, "+1": 13.85, "0": 15.09}, "formation_energy_with_fermi_level_in_mid_gap_eV": 15.09, "growth_for_these_energies": {"favours_the_defect": "most", "chemical_potentials_from_elements_at_0_K_eV": {"La": -2.55, "B": -1.6}, "in_equilibrium_with": ["solid LaBN₂ from the Materials Project"]}, "unpaired_electrons": {"+2": 0, "+1": 1, "0": 0}, "capture_of_a_carrier": {"charge_before": 1, "captures": "electron", "zero_phonon_line_eV": 4.56, "relaxation_energy_eV": 0.67, "mean_phonon_energy_meV": 89, "huang_rhys_factor": 7.5, "classical_barrier_to_nonradiative_capture_eV": 5.67, "emission_peak_if_radiative_eV": 3.89, "emission_width_at_300_K_eV": 0.59}}, "bader_charges": {"method": "Bader's partition of r²SCAN's density in our DFT code, on VASP's structures and spins, in units of e. They are usually much smaller than formal charges.", "by_the_cell's_charge": {"+2": {"guest": 1.9, "atom_that_it_replaces": 2.26, "nearest_neighbours": [{"element": "N", "count": 4, "mean_charge": -1.91, "in_the_perfect_crystal": -2.26}]}, "+1": {"guest": 1.82, "atom_that_it_replaces": 2.26, "nearest_neighbours": [{"element": "N", "count": 4, "mean_charge": -2.05, "in_the_perfect_crystal": -2.26}]}, "0": {"guest": 1.76, "atom_that_it_replaces": 2.26, "nearest_neighbours": [{"element": "N", "count": 4, "mean_charge": -2.2, "in_the_perfect_crystal": -2.26}]}}}, "second_code": {"method": "Our DFT code repeated the stable states in r²SCAN as single points on VASP's structures and spins, with its own PAW files and its own energies of the elements. It then searched each for a lower electronic state, with the spin free and the atoms held. The structures, the band edges, any change in a larger supercell and any hydrogen-like estimate are taken from the first calculation, so those aren't checked.", "levels_above_valence_band": {"(+2/+1)": {"VASP_eV": 0.58, "dft_eV": 0.6, "difference_as_percent_of_the_gap": 0.3}, "(+1/0)": {"VASP_eV": 1.23, "dft_eV": 1.23, "difference_as_percent_of_the_gap": -0.1}}, "formation_energy_from_the_elements_in_mid_gap": {"VASP_eV": 14.18, "dft_eV": 14.14, "difference_as_percent": -0.3}, "search_by_charge": {"+2": "It found no state more than 0.05 eV lower.", "+1": "It found no state more than 0.05 eV lower.", "0": "It found no state more than 0.05 eV lower."}}, "g0w0": {"method": "Our DFT code ran G₀W₀ from r²SCAN, without spin–orbit coupling, on the host's own cell, with a k-mesh of 6×6×6, and on the defect's closed shells, with the supercell's 128 sites and one k-point. A closed shell's quasiparticle gives the level with the atoms held, and our own code corrects that for the cell's size, taking its charge as a point. VASP's energy of the relaxation that follows is added where an electron leaves, and subtracted where one arrives. A level that takes several electrons at once is the mean of its steps. These levels weren't converged in the cell's size or checked against measurements, and a d or f level can depend strongly on the functional from which G₀W₀ starts.", "host's_gap_eV": 6.64, "levels": {"(+2/+1)": {"r²SCAN's_level_as_percent_of_HSE06's_gap": 10, "G₀W₀'s_level_above_its_valence_band_eV": 0.73, "as_percent_of_its_gap": 11, "steps": [{"from_charge": 2, "to_charge": 1, "G₀W₀'s_level_with_the_atoms_held_eV": 1.53, "r²SCAN's_relaxation_energy_eV": 0.6, "change_in_a_larger_supercell_eV": -0.2}]}, "(+1/0)": {"r²SCAN's_level_as_percent_of_HSE06's_gap": 21, "G₀W₀'s_level_above_its_valence_band_eV": 1.34, "as_percent_of_its_gap": 20, "steps": [{"from_charge": 0, "to_charge": 1, "G₀W₀'s_level_with_the_atoms_held_eV": 1.07, "r²SCAN's_relaxation_energy_eV": 0.58, "change_in_a_larger_supercell_eV": -0.31}]}}}}, "HSE06": {"method": {"name": "HSE06 supercell at one k-point, with the atoms relaxed from where r²SCAN left them after a search in PBEsol, and corrected for its size, with r²SCAN's changes of energy in a larger supercell of 280 atoms", "program": "Our DFT code, after the semilocal runs in VASP 6.6.1, with our own scripts for the search, the relaxations and the size correction", "known_error": "As it's run here, against 18 measured levels of s and p elements on a site (13 in Si or Ge), this method was 0.08 eV off on average, or 9% of the gap (36% at worst), and mostly too high, where guessing mid-gap is 32% off. That passed our mark. The tests of the method as it's run here weren't blind: the calculation, and our rules for which values count, were refined after results on those cases had been seen, though nothing was fitted to them."}, "values": {"host_band_gap_eV": 5.79, "stable_charges": [2, 1, 0], "transition_levels": [{"charges": "+2/+1", "above_valence_band_eV": 0.2, "below_conduction_band_eV": 5.59}, {"charges": "+1/0", "above_valence_band_eV": 0.82, "below_conduction_band_eV": 4.97}], "capture_of_a_carrier": {"charge_before": 1, "captures": "electron", "zero_phonon_line_eV": 4.97, "relaxation_energy_eV": 0.68, "mean_phonon_energy_meV": 85, "huang_rhys_factor": 8.0, "classical_barrier_to_nonradiative_capture_eV": 6.74, "emission_peak_if_radiative_eV": 4.29, "emission_width_at_300_K_eV": 0.59}}}, "DD-RSH-CAM": {"method": {"name": "DD-RSH-CAM supercell at one k-point, with the atoms relaxed from where r²SCAN left them after a search in PBEsol, and corrected for its size, with r²SCAN's changes of energy in a larger supercell of 280 atoms", "program": "Our DFT code, after the semilocal runs in VASP 6.6.1, with our own scripts for the search, the relaxations and the size correction", "known_error": "As it's run here, against 16 measured levels of s and p elements on a site (13 in Si or Ge), this method was 0.10 eV off on average, or 10% of the gap (42% at worst), and mostly too high, where guessing mid-gap is 31% off. That passed our mark. It gave no value for 2 more. The tests of the method as it's run here weren't blind: the calculation, and our rules for which values count, were refined after results on those cases had been seen, though nothing was fitted to them."}, "values": {"host_band_gap_eV": 6.54, "stable_charges": [2, 1, 0], "transition_levels": [{"charges": "+2/+1", "above_valence_band_eV": 0.51, "below_conduction_band_eV": 6.03}, {"charges": "+1/0", "above_valence_band_eV": 1.17, "below_conduction_band_eV": 5.38}], "capture_of_a_carrier": {"charge_before": 1, "captures": "electron", "zero_phonon_line_eV": 5.38, "relaxation_energy_eV": 0.71, "mean_phonon_energy_meV": 87, "huang_rhys_factor": 8.1, "classical_barrier_to_nonradiative_capture_eV": 7.73, "emission_peak_if_radiative_eV": 4.67, "emission_width_at_300_K_eV": 0.6}}}}, "agreement": "The functionals r²SCAN, HSE06 and DD-RSH-CAM agree that this defect can turn positive (a donor level), and that it is stable at a charge of +2, +1 and 0. A level counts here however deep it is, and needn't dope the crystal. Of the levels that can be compared, (+2/+1) differs most: r²SCAN, HSE06 and DD-RSH-CAM put it 10%, 3% and 8% of the way up their gaps, and differ by 7% of the gap. These results aren't independent: the hybrids start from r²SCAN's structures and spins, or from each other's, and try no other charge, and r²SCAN takes HSE06's band edges.", "formation_energy_from_the_elements_in_mid_gap": {"about": "The guest comes from its element at 0 K, and any atom that it replaces returns to its own, so no compound limits their chemical potentials. The Fermi level is in the middle of HSE06's gap, and each method has its own lowest charge there. The elements have r²SCAN's structures and magnetic orders in each method, but for weak moments and moves worth under 0.05 eV, and any change that r²SCAN found in a larger supercell is added in each. Unless it's noted otherwise, the r²SCAN and rev-vdW-DF2 values are VASP's, shifted by our DFT code's difference from it on single points in r²SCAN. The HSE06 value comes from the same code and supercells as its levels, with no dispersion forces. The rev-vdW-DF2 value comes from single points in VASP on r²SCAN's structures and spins, at each charge within 0.5 eV of the lowest in r²SCAN. HSE06's and rev-vdW-DF2's formation energies haven't been checked against measurements. HSE06's value rests on elemental La, and a hybrid is poorly suited to a metal with partly filled d bands.", "r²SCAN": {"program": "VASP, shifted towards our DFT code", "charge": 0, "energy_eV": 14.14}, "HSE06": {"program": "our DFT code", "charge": 0, "energy_eV": 13.89, "by_charge_with_fermi_level_at_valence_band_top_eV": {"+2": 12.87, "+1": 13.07, "0": 13.89}}, "rev-vdW-DF2": {"program": "VASP, shifted towards our DFT code", "charge": 0, "energy_eV": 13.91}, "agreement": {"on_the_sign": "they agree", "spread_eV": 0.25, "spread_as_percent_of_the_mean_size": 2}}, "explaining_quantities": {"about": "These are for the first supercell, and the charges that came out stable, except those whose energy is only an estimate. Each functional relaxes from the last one's structure, and stops once it's predicted to gain under 8 meV more (16 in r²SCAN, after its first step), so distances may be a few hundredths of an Å off its own minimum, or still the last one's. One k-point can split bonds that should be equal, by as much as 6% for a soft centre in a narrow gap, and so a splitting of that size doesn't show a real distortion. A guest's move off its site may be false too. Orbitals are Kohn–Sham ones at the supercell's one k-point, which misses the band edges, and count from that functional's own valence-band top with no correction for the cell's charge, so they aren't transition levels. The nearest atoms needn't all be bonded.", "host_band_edges_on_r²SCAN's_structure_with_the_mean_potentials_aligned": {"r²SCAN": {"valence_band_top_eV": 0.0, "conduction_band_bottom_eV": 4.98}, "HSE06": {"valence_band_top_eV": -0.7, "conduction_band_bottom_eV": 5.09}}, "host_static_permittivity_in_r²SCAN_principal_values": [6.9, 6.9, 6.9], "r²SCAN": {"moments_and_shares": "within VASP's atomic spheres", "nearest_atoms_of_the_replaced_atom_Å": {"N": [1.56, 1.56, 1.56, 1.56]}, "by_charge": {"+2": {"nearest_atoms_Å": {"N": [1.87, 2.04, 2.04, 2.04]}, "guest_off_its_site_Å": 0.32, "largest_move_of_a_host_atom_Å": 0.63, "the_cell's_moment_μB": 0, "highest_filled_orbital": {"eV": -0.26, "percent_on_the_guest": 4}, "lowest_empty_orbital": {"eV": 1.06, "percent_on_the_guest": 27}}, "+1": {"nearest_atoms_Å": {"N": [1.95, 2.04, 2.04, 2.05]}, "guest_off_its_site_Å": 0.19, "largest_move_of_a_host_atom_Å": 0.57, "the_cell's_moment_μB": 1, "moment_on_the_guest_μB": 0.18, "highest_filled_orbital": {"eV": 0.68, "percent_on_the_guest": 24}, "lowest_empty_orbital": {"eV": 1.34, "percent_on_the_guest": 27}}, "0": {"nearest_atoms_Å": {"N": [2.02, 2.02, 2.03, 2.04]}, "guest_off_its_site_Å": 0.02, "largest_move_of_a_host_atom_Å": 0.47, "the_cell's_moment_μB": 0, "highest_filled_orbital": {"eV": 0.93, "percent_on_the_guest": 24}, "lowest_empty_orbital": {"eV": 5.71, "percent_on_the_guest": 9}}}}, "HSE06": {"moments_and_shares": "Hirshfeld's and Voronoi's, in our DFT code", "nearest_atoms_of_the_replaced_atom_Å": {"N": [1.56, 1.56, 1.56, 1.56]}, "by_charge": {"+2": {"nearest_atoms_Å": {"N": [1.88, 2.03, 2.04, 2.04]}, "guest_off_its_site_Å": 0.34, "largest_move_of_a_host_atom_Å": 0.65, "the_cell's_moment_μB": 0, "highest_filled_orbital": {"eV": -0.28, "percent_on_the_guest": 2}, "lowest_empty_orbital": {"eV": 1.78, "percent_on_the_guest": 18}}, "+1": {"nearest_atoms_Å": {"N": [1.96, 2.04, 2.05, 2.05]}, "guest_off_its_site_Å": 0.2, "largest_move_of_a_host_atom_Å": 0.59, "the_cell's_moment_μB": 1, "moment_on_the_guest_μB": 0.16, "highest_filled_orbital": {"eV": 0.62, "percent_on_the_guest": 14}, "lowest_empty_orbital": {"eV": 1.98, "percent_on_the_guest": 16}}, "0": {"nearest_atoms_Å": {"N": [2.03, 2.03, 2.04, 2.05]}, "guest_off_its_site_Å": 0.02, "largest_move_of_a_host_atom_Å": 0.48, "the_cell's_moment_μB": 0, "highest_filled_orbital": {"eV": 0.86, "percent_on_the_guest": 13}, "lowest_empty_orbital": {"eV": 6.55, "percent_on_the_guest": 2}}}}, "DD-RSH-CAM": {"moments_and_shares": "Hirshfeld's and Voronoi's, in our DFT code", "nearest_atoms_of_the_replaced_atom_Å": {"N": [1.56, 1.56, 1.56, 1.56]}, "by_charge": {"+2": {"nearest_atoms_Å": {"N": [1.88, 2.03, 2.04, 2.04]}, "guest_off_its_site_Å": 0.34, "largest_move_of_a_host_atom_Å": 0.65, "the_cell's_moment_μB": 0, "highest_filled_orbital": {"eV": -0.29, "percent_on_the_guest": 2}, "lowest_empty_orbital": {"eV": 2.53, "percent_on_the_guest": 18}}, "+1": {"nearest_atoms_Å": {"N": [1.96, 2.04, 2.04, 2.05]}, "guest_off_its_site_Å": 0.2, "largest_move_of_a_host_atom_Å": 0.59, "the_cell's_moment_μB": 1, "moment_on_the_guest_μB": 0.16, "highest_filled_orbital": {"eV": 0.54, "percent_on_the_guest": 9}, "lowest_empty_orbital": {"eV": 2.75, "percent_on_the_guest": 17}}, "0": {"nearest_atoms_Å": {"N": [2.03, 2.03, 2.04, 2.05]}, "guest_off_its_site_Å": 0.02, "largest_move_of_a_host_atom_Å": 0.48, "the_cell's_moment_μB": 0, "highest_filled_orbital": {"eV": 0.8, "percent_on_the_guest": 13}, "lowest_empty_orbital": {"eV": 7.34, "percent_on_the_guest": 2}}}}}, "structure": {"host": {"relaxed_in": "r²SCAN", "relaxed_by": "our DFT code", "cell": {"a": 3.61}, "sites": [["B", "4a", 0, 0, 0], ["N", "4c", 0.25, 0.25, 0.25]], "starting_structure": "a measured one from the Crystallography Open Database"}, "defect_in_r²SCAN": {"supercell_vectors_Å": [[-7.219, 0.0, 7.219], [0.0, 7.219, 7.219], [-7.219, 7.219, 0.0]], "the_16_nearest_atoms_from_the_guest_by_charge_Å": {"+2": [["N", 1.09, 1.08, 1.07], ["N", -1.31, -1.32, 0.82], ["N", -1.31, 0.83, -1.32], ["N", 0.84, -1.31, -1.31], ["B", -0.14, 1.76, 1.75], ["B", 1.77, -0.14, 1.75], ["B", 1.76, 1.75, -0.15], ["B", -2.06, -0.21, 1.64], ["B", -2.06, 1.65, -0.21], ["B", -0.21, -2.06, 1.64], ["B", 1.66, -2.06, -0.22], ["B", -0.21, 1.65, -2.06], ["B", 1.65, -0.22, -2.06], ["N", -1.06, 0.71, 2.5], ["N", 0.72, -1.06, 2.5], ["N", -1.06, 2.51, 0.71]], "+1": [["N", -1.14, -1.13, 1.11], ["N", 1.26, 1.27, 0.98], ["N", 1.26, -0.99, -1.27], ["N", -1.0, 1.26, -1.27], ["B", 0.05, -1.8, 1.79], ["B", -1.81, 0.06, 1.79], ["B", -1.81, -1.8, -0.07], ["B", 1.98, 0.15, 1.74], ["B", 1.98, -1.75, -0.16], ["B", 0.14, 1.99, 1.74], ["B", -1.75, 1.98, -0.16], ["B", 0.14, -1.74, -1.99], ["B", -1.75, 0.15, -1.99], ["B", 1.98, 1.98, -0.1], ["B", 1.98, 0.09, -1.99], ["B", 0.08, 1.98, -1.99]], "0": [["N", 1.18, 1.17, 1.15], ["N", -1.17, -1.18, 1.15], ["N", -1.16, 1.16, -1.19], ["N", 1.17, -1.17, -1.19], ["B", 0.06, 1.87, 1.85], ["B", -1.87, -0.06, 1.85], ["B", 1.88, 0.05, 1.85], ["B", -1.87, 1.87, -0.08], ["B", -0.05, -1.88, 1.85], ["B", 1.87, 1.87, 0.03], ["B", -1.87, -1.88, 0.03], ["B", 1.87, -1.88, -0.08], ["B", -0.05, 1.86, -1.89], ["B", -1.87, 0.05, -1.89], ["B", 1.87, -0.06, -1.89], ["B", 0.06, -1.88, -1.89]]}}}, "notes": {"on all the methods": ["Charges from +2 to −2 were calculated, in a supercell of 128 atoms whose images lie 10.2 Å apart. There, at one mean-value k-point, away from Γ, VASP relaxed 43 defect structures with PBEsol, and then, with r²SCAN, the best at each charge that the defect held. A relaxation stops, often at its first step in the second functional, once it is predicted to gain under 4 meV more in the first or 8 meV in the second (16 after its first step), and that gain is counted. One that runs out of steps may have up to 50 meV left. The size correction (after Kumagai and Oba) uses a static permittivity of 6.9. Of the structures in PBEsol, 28 began from random distortions, at charges of +2, +1 and 0. Where PBEsol left other forms near the best there, the lowest few were relaxed in r²SCAN too. That stage found no clearly lower state that is counted.", "An electron that might trap itself beside it wasn't sought.", "This La has no valence electron left to give once the defect's charge is 0, so at +2 the further holes are on the host's atoms.", "At a charge of +1 and 0 the larger supercell changed the energy by far more than is usual, so the two cells may have relaxed to different structures, and the energies and levels there are less sure. The capture's numbers may then be far off, since its energy includes that change, and its relaxation is the first cell's.", "Only the nearest neighbours are listed, so longer bonds may be left out.", "Every value leaves out spin–orbit coupling, which in r²SCAN hardly changes the host's gap.", "The host was relaxed with its symmetry kept. On a coarser k-mesh that both codes took, VASP's gap with the supercell's PAW files differs from our DFT code's in HSE06 by −0.008 eV (−0.1%), and in DD-RSH-CAM by −0.005 eV (−0.1%).", "DD-RSH-CAM's share of exact exchange comes from the electronic permittivity in r²SCAN, and wasn't made self-consistent. Fitted to the screening in the random-phase approximation on r²SCAN's bands, its inverse range is 1.65 Å⁻¹.", "The search can still miss a lower structure. In 91 settled defects of a random sample, twelve further random starting structures at each charge that they held lowered the least energy at some Fermi level by over 0.1 eV in 11, in r²SCAN's first supercell. The median of those falls was 0.4 eV (17% of the gap), and the largest 1.9 eV. Counting unstable charges too, 27 of 424 states fell by over 0.1 eV. This record's values include no such further random structures.", "To scale any error here, 0.1 eV is 1.7% of this crystal's gap in HSE06. The tests and other runs of ours that the methods' notes cite mostly used earlier builds of the programs."], "on r²SCAN": ["Aligned by the mean electrostatic potential, HSE06's valence-band top lies 0.70 eV below r²SCAN's, and its conduction-band bottom 0.11 eV above r²SCAN's, whose gap is 4.98 eV with the supercell's settings. Unless it is said below, a deep level stays put while those edges move, so its depth changes by that edge's shift.", "With r²SCAN, VASP also relaxed the states that are stable or nearly so in a larger supercell, of 280 atoms whose images lie 13.0 Å apart, and corrected them likewise. That changed their energies by −0.34 eV at +2, −0.55 eV at +1, −0.50 eV at +1 with the hole trapped and −0.86 eV at 0. The results include those changes, while the structures and the relaxation that follows a capture are the first cell's. Any other charge takes the change of the nearest one that was repeated without a trapped carrier. Counting from the valence-band top, the first cell alone gave (+2/+1) unsettled at 0.77 eV; (+1/0) at 1.56 eV. A still larger cell might move (+2/+1), (+1/0) and the formation energy by up to as much again, either way.", "At a charge of 0, it has 4 N at 2.03 Å, where B had 4 N at 1.56 Å. At a charge of +1, with one unpaired electron and 75% of the atoms' spin on one La and four N, it has 4 N at 1.95 to 2.05 Å, where B had 4 N at 1.56 Å. At a charge of +2, it has 4 N at 1.87 to 2.04 Å, where B had 4 N at 1.56 Å, and lies 0.3 Å off the site.", "At a charge of +1 the defect can capture an electron from the conduction-band bottom, which frees 4.56 eV. The atoms then move, by 2.2 amu^½ Å in mass-weighted distance, and give 0.67 eV to phonons, so the emission peaks at 3.89 eV. Of that relaxation, 0.17 eV is the correction for the cell's size, mostly for the ions' polarisation beyond it. The motion and its forces are only those within the cell. By the forces that set off that motion, the phonons' mean energy is 89 meV, and so the Huang–Rhys factor is 7.5. That makes the band 0.57 eV wide at half its height in the cold, and 0.59 eV at 300 K. The two states' parabolas cross 5.7 eV up, which is the classical barrier to capture without light. Any error in HSE06's gap passes into these energies. Stiff modes rule the phonons' mean energy, so the Huang–Rhys factor is a lower bound. In our tests of an earlier version of this method in GaN, emission peaks were 0.15 to 0.9 eV too low, or 4 to 26% of its gap.", "Where La has a partly filled d or f shell, its levels are less sure, since r²SCAN misplaces such a shell.", "N₂ is taken as no richer than at 1000 K and 1 bar, and all else is at 0 K.", "The supercell's shape and volume were held, and the strain around this La reaches its images, so the formation energies may be too high or too low.", "The size correction reaches 1.9 eV in the first supercell, so the energy at a charge of +2 is less sure. The level (+2/+1) lies inside r²SCAN's own valence band, and would leave the gap if it moved with that edge to HSE06's. HSE06 often makes so wide a gap too narrow, by a few tenths of an eV or, in the widest, by over 2 eV, so levels may lie further from one edge or both than is given, and one just inside the true gap may be missed. The edges' error also passes into the formation energies of charged states, and of those with a shallow or localised carrier.", "The chemical potentials rest on energies at 0 K in r²SCAN, by our DFT code, of the elements, the host and any competing phases, each relaxed within its symmetry and searched for lower magnetic states in small cells. Those phases were picked from lists of known and predicted crystals by earlier calculations and learned potentials' estimates, so one may have been missed. Unmeasured cells that seem to be only the host with a little of the guest weren't counted.", "The formation energy depends only on the difference between the two chemical potentials, and other pairs may give the same."], "on HSE06": ["Our DFT code then relaxed the perfect cell and four of the defect's structures in HSE06, on the same lattice. The perfect cell's atoms hardly moved. The valence-band top is the perfect cell's highest level, moved by HSE06's step from its k-point to the true top, and the gap of 5.8 eV is HSE06's by our DFT code.", "At each structure's end our DFT code searched for a lower electronic state, with the net spin free. The atoms were held in that search, so it can miss a state that is lower only once they have moved. For the states that count it found none more than 0.03 eV lower.", "With r²SCAN, VASP also relaxed the states that are stable or nearly so in a larger supercell, of 280 atoms whose images lie 13.0 Å apart, and corrected them likewise. That changed their energies by −0.34 eV at +2, −0.55 eV at +1 and −0.86 eV at 0. HSE06 wasn't run in that cell, and its energies at those charges are given the same changes. A still larger cell might move a level by up to as much again, either way. Any other charge takes the change of the nearest one that was repeated without a trapped carrier. Where its own hole is spread and not trapped, that state takes the change of the one without it.", "As the Fermi level rises through the gap, the defect's charge goes from +2 to +1, then 0. (+2/+1) lies 0.20 eV above the valence-band top and 5.59 eV below the conduction-band bottom. (+1/0) lies 0.82 eV above the valence-band top and 4.97 eV below the conduction-band bottom. No negative state was found to be stable in the gap.", "Counting from the valence-band top, the study from r²SCAN's energies, in the same gap, has (+2/+1) at 0.58 eV; (+1/0) at 1.23 eV.", "At a charge of 0, it has 4 N at 2.04 Å, where B had 4 N at 1.56 Å. At a charge of +1, with one unpaired electron and 72% of the atoms' spin on four N and one La, it has 4 N at 1.96 to 2.05 Å, where B had 4 N at 1.56 Å. At a charge of +2, it has 4 N at 1.88 to 2.04 Å, where B had 4 N at 1.56 Å, and lies 0.3 Å off the site.", "The defect's own relaxation in HSE06 gained 0.02 eV at +2, 0.02 eV at +1 and 0.01 eV at 0.", "At a charge of +1 the defect can capture an electron from the conduction-band bottom, which frees 4.97 eV. The atoms then move, by 2.3 amu^½ Å in mass-weighted distance, and give 0.68 eV to phonons, so the emission peaks at 4.29 eV. Of that relaxation, 0.17 eV is the correction for the cell's size, mostly for the ions' polarisation beyond it. The motion and its forces are only those within the cell. By the forces that set off that motion, the phonons' mean energy is 85 meV, and so the Huang–Rhys factor is 8.0. That makes the band 0.57 eV wide at half its height in the cold, and 0.59 eV at 300 K. The two states' parabolas cross 6.7 eV up, which is the classical barrier to capture without light. Any error in HSE06's gap passes into these energies. Stiff modes rule the phonons' mean energy, so the Huang–Rhys factor is a lower bound. This hybrid's light, as it's calculated here, wasn't checked against measurement.", "Where La has a partly filled d or f shell, its levels are less sure, since its starting structures and spins come from semilocal functionals, and a hybrid too can misplace such a shell. That near the valence-band top, and at so high a charge, (+2/+1) may not lie in the gap at all, given the error of the correction for the cell's size.", "HSE06 often makes so wide a gap too narrow, by a few tenths of an eV or, in the widest, by over 2 eV, so levels may lie further from one edge or both than is given, and one just inside the true gap may be missed."], "on DD-RSH-CAM": ["Our DFT code then relaxed the perfect cell and four of the defect's structures in DD-RSH-CAM, on the same lattice. The perfect cell's atoms hardly moved. The valence-band top is the perfect cell's highest level, moved by DD-RSH-CAM's step from its k-point to the true top, and the gap of 6.5 eV is DD-RSH-CAM's by our DFT code. DD-RSH-CAM's share of exact exchange falls from 100% at short range to 22% at long range, which is the inverse of the crystal's electronic permittivity, and is half way between at 0.3 Å.", "At each structure's end our DFT code searched for a lower electronic state, with the net spin free. The atoms were held in that search, so it can miss a state that is lower only once they have moved. For the states that count it found none more than 0.03 eV lower.", "With r²SCAN, VASP also relaxed the states that are stable or nearly so in a larger supercell, of 280 atoms whose images lie 13.0 Å apart, and corrected them likewise. That changed their energies by −0.34 eV at +2, −0.55 eV at +1 and −0.86 eV at 0. DD-RSH-CAM wasn't run in that cell, and its energies at those charges are given the same changes. A still larger cell might move a level by up to as much again, either way. Any other charge takes the change of the nearest one that was repeated without a trapped carrier. Where its own hole is spread and not trapped, that state takes the change of the one without it.", "As the Fermi level rises through the gap, the defect's charge goes from +2 to +1, then 0. (+2/+1) lies 0.51 eV above the valence-band top and 6.03 eV below the conduction-band bottom. (+1/0) lies 1.17 eV above the valence-band top and 5.38 eV below the conduction-band bottom. No negative state was found to be stable in the gap.", "Counting from the valence-band top, the study from r²SCAN's energies, in HSE06's gap of 5.8 eV, has (+2/+1) at 0.58 eV; (+1/0) at 1.23 eV. That puts (+2/+1) 5.21 eV and (+1/0) 4.56 eV below HSE06's conduction-band bottom.", "At a charge of 0, it has 4 N at 2.04 Å, where B had 4 N at 1.56 Å. At a charge of +1, with one unpaired electron and 73% of the atoms' spin on four N and one La, it has 4 N at 1.96 to 2.05 Å, where B had 4 N at 1.56 Å. At a charge of +2, it has 4 N at 1.88 to 2.04 Å, where B had 4 N at 1.56 Å, and lies 0.3 Å off the site.", "The defect's own relaxation in DD-RSH-CAM gained 0.02 eV at +2, 0.02 eV at +1 and 0.02 eV at 0.", "At a charge of +1 the defect can capture an electron from the conduction-band bottom, which frees 5.38 eV. The atoms then move, by 2.3 amu^½ Å in mass-weighted distance, and give 0.71 eV to phonons, so the emission peaks at 4.67 eV. Of that relaxation, 0.17 eV is the correction for the cell's size, mostly for the ions' polarisation beyond it. The motion and its forces are only those within the cell. By the forces that set off that motion, the phonons' mean energy is 87 meV, and so the Huang–Rhys factor is 8.1. That makes the band 0.58 eV wide at half its height in the cold, and 0.60 eV at 300 K. The two states' parabolas cross 7.7 eV up, which is the classical barrier to capture without light. Any error in DD-RSH-CAM's gap passes into these energies. Stiff modes rule the phonons' mean energy, so the Huang–Rhys factor is a lower bound. This hybrid's light, as it's calculated here, wasn't checked against measurement.", "Where La has a partly filled d or f shell, its levels are less sure, since its starting structures and spins come from semilocal functionals, and a hybrid too can misplace such a shell."]}, "run_times": ["HSE06 single point, with a search for lower states, in our DFT code, 2 runs (128 atoms): 215 to 509 s each on 8 vCPUs (AMD EPYC, Intel Xeon).", "HSE06 relaxation, with a search for lower states, in our DFT code, 5 runs (128 atoms): 81 to 4,147 s each on 8 vCPUs (AMD EPYC, Intel Xeon).", "HSE06 band edges of the host in our DFT code (2 atoms): 5 s on 16 vCPUs (AMD EPYC).", "DD-RSH-CAM single point, with a search for lower states, in our DFT code, 2 runs (128 atoms): 271 to 518 s each on 8 vCPUs (AMD EPYC, Intel Xeon).", "DD-RSH-CAM relaxation, with a search for lower states, in our DFT code, 5 runs (128 atoms): 178 to 2,283 s each on 8 vCPUs (AMD EPYC, Intel Xeon).", "DD-RSH-CAM band edges of the host in our DFT code (2 atoms): 8 s on 16 vCPUs (AMD EPYC).", "HSE06 single point of a reference in our DFT code, 2 runs (4 to 12 atoms): 19 to 67 s each on 8 vCPUs (AMD EPYC).", "r²SCAN single point, with a search for lower states, in our DFT code, 4 runs (128 atoms): 38 to 286 s each on 8 vCPUs (AMD EPYC, Intel Xeon).", "r²SCAN single point of a reference in our DFT code, 2 runs (4 to 12 atoms): 3 to 13 s each on 8 vCPUs (AMD EPYC, Intel Xeon).", "G₀W₀ of the host in our DFT code (2 atoms): 7 s on 16 vCPUs (AMD EPYC).", "G₀W₀ of a doped supercell in our DFT code, 2 runs (128 atoms): 62 to 123 s each on 16 vCPUs (Intel Xeon)."]}